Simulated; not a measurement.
{"formula": "La2Ti3O9", "space_group": "P-1", "property": "band gap", "method": {"name": "HSE06, without phonons or spin–orbit coupling, but for the values that name the coupling", "program": "dft"}, "notes": ["Coordinates of k are in the reciprocal axes of the conventional cell."], "caution": "The crystal's structure or ground state is in some doubt; see the notes after the results.", "structure": {"cell": {"a": 5.839, "b": 7.977, "c": 8.858, "alpha": 108.43, "beta": 107.52, "gamma": 90.92}, "sites": [["La", "2i", 0.1206, 0.1924, 0.2147], ["La", "2i", 0.1937, 0.8171, 0.4193], ["Ti", "2i", 0.2378, 0.5218, 0.0058], ["Ti", "2i", 0.343, 0.4946, 0.6566], ["Ti", "2i", 0.424, 0.078, 0.8505], ["O", "2i", 0.005, 0.6703, 0.0555], ["O", "2i", 0.1191, 0.0055, 0.6908], ["O", "2i", 0.1572, 0.5655, 0.7953], ["O", "2i", 0.1448, 0.3072, 0.4988], ["O", "2i", 0.286, 0.9958, 0.0018], ["O", "2i", 0.3457, 0.5408, 0.2395], ["O", "2i", 0.4222, 0.6771, 0.6017], ["O", "2i", 0.4217, 0.9757, 0.3115], ["O", "2i", 0.4449, 0.3241, 0.9324]], "relaxed_in": "r²SCAN", "starting_structure": "a calculated one from the Materials Project"}, "values": {"band_gap_eV": 4.23, "gap_type": "indirect, but nearly direct", "valence_top_at": "zone-boundary point k = (0, 0, 0.5)", "conduction_bottom_at": "zone-boundary point k = (0, 0.5, −0.5)", "least_direct_gap_eV": 4.25, "least_direct_gap_at": "zone-boundary point k = (0, 0.5, −0.5)", "band_gap_with_spin_orbit_eV": 4.23}, "ground_state": {"method": "r²SCAN", "program": "dft", "energy_above_hull_meV_per_atom": 46, "band_gap_eV": 3.07, "magnetic_order": "none"}, "notes_on_the_results": {"notes": ["Spin–orbit coupling doesn't change the gap in r²SCAN on this structure, and so is taken not to change HSE06's.", "The remaining notes are on the crystal's structure and ground state.", "Another structure of this formula, one from the Materials Project in space group C2, lies 16 meV per atom below the crystal."], "on_the_method": {"known_error": "In our tests on 35 oxides of early transition metals to which it gave over 4 eV, HSE06's gap was always wider than the measured one, mostly an edge of absorption, by 1.0 eV on average."}}, "run_times": {"this_property": ["HSE06 single point with band energies (28 atoms, 16 k-points, bands at 5 k-points): 53 s on 16 vCPUs (AMD EPYC).", "r²SCAN+SOC single point with band energies (28 atoms, 36 k-points, with a search for the band edges over many further k-points): 41 s on 16 vCPUs (AMD EPYC).", "Together these used 25 vCPU-minutes.", "Of these, the runs added for a study of the band edges with spin–orbit coupling (methods run: r²SCAN+SOC) used 11 vCPU-minutes.", "A calculation may also rest on runs that weren't added for it."]}}